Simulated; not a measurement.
{"formula": "SrY2Si3O10", "space_group": "P2_1/m", "property": "pair of antisites", "of": {"defect": "Sr and Y on each other's sites", "charge": 0}, "method": {"name": "r²SCAN supercell, relaxed in a fixed cell", "program": "dft", "known_error": "It wasn't checked against measurement; in our tests larger cells changed it by up to 0.52 eV, and may change it by more where the two atoms aren't neighbours or leave their sites."}, "notes": ["Two nearby atoms of unlike elements, from among Si, Sr and Y, were exchanged in a supercell of 128 atoms that repeats every 11.1 Å, and all atoms were relaxed in the fixed cell.", "Only the neutral defect was calculated, though in a crystal with a gap a charged one may cost less.", "An element's sites are numbered in the order in which the structure lists them.", "The remaining notes are on the crystal's structure and ground state.", "The gap in r²SCAN is typically 20 to 30% too narrow, by our tests."], "caution": "The crystal's structure or ground state is in some doubt; see the notes after the results.", "values": {"energy_to_exchange_two_nearby_atoms_eV": 1.55}, "structure": {"cell": {"a": 5.432, "b": 11.851, "c": 6.819, "beta": 105.75}, "sites": [["Sr", "2e", 0.2293, 0.25, 0.5149], ["Y", "4f", 0.171, 0.5967, 0.184], ["Si", "2e", 0.4092, 0.25, 0.0275], ["Si", "4f", 0.3005, 0.5596, 0.7028], ["O", "2e", 0.1203, 0.25, 0.878], ["O", "2e", 0.6171, 0.25, 0.8968], ["O", "4f", 0.1156, 0.5465, 0.8548], ["O", "4f", 0.1476, 0.6243, 0.4987], ["O", "4f", 0.4213, 0.0605, 0.6696], ["O", "4f", 0.4465, 0.1396, 0.1791]], "relaxed_in": "r²SCAN", "starting_structure": "a guess, made by putting other elements into a known structure and scaling its cell"}, "ground_state": {"method": "r²SCAN", "program": "dft", "energy_above_hull_meV_per_atom": 9, "magnetic_order": "none"}, "notes_on_the_results": {"notes": ["The cheapest pair is Sr–Y (3.83 Å), whose exchange takes 1.55 eV.", "The mean distance to the atoms that were nearest to each site goes from 2.58 to 2.32 Å with Y on Sr's site (5 O, which end at 2.20 to 2.47 Å) and from 2.27 to 2.48 Å with Sr on Y's site (6 O, which end at 2.38 to 2.70 Å). The only distance that shortens by 0.4 Å or more, to under 3.6 Å, is O–Y, from 2.70 to 2.23 Å.", "The crystal's gap in r²SCAN is 5.40 eV, and the swap leaves no level deep in it, and no free electrons or holes. Its filled levels lie up to about 0.1 eV above the valence band.", "A learned potential (PET-OMat) gave DFT its first guesses, and found no other low minimum by pushing the atoms around this pair, leaving aside any in which it goes back. Also relaxed: Sr–Y (3.81 Å), 0.05 eV higher. Further pairs were relaxed only with that potential, which puts Si1–Y (3.52 Å), Si2–Y (3.44 Å), Si1–Y (3.58 Å) and 8 more higher, though it can misrank them.", "The remaining notes are on the crystal's structure and ground state.", "The crystal lies 9 meV per atom above another structure of this formula, a measured one (COD 9016530) in space group P-1."]}, "run_times": {"this_property": ["The learned potential PET-OMat, relaxations of a supercell with an antisite pair (128 atoms, 13 defect positions): 3.0 min on 16 vCPUs (Intel Xeon).", "r²SCAN relaxation in a fixed cell, 3 runs (128 atoms, 4 k-points): from 28 s to 1.7 min (both of those: 6 steps) on 16 vCPUs, summing to 3.5 min.", "r²SCAN single point, 7 runs: from 19 s (32 atoms, 48 k-points) to 2.4 min (128 atoms, 4 k-points, spin-polarised) on 16 vCPUs, summing to 8.0 min.", "r²SCAN single point (32 atoms, 16 k-points): 23 s on 4 vCPUs (Intel Xeon).", "Together these used 3.9 vCPU-hours.", "Its runs, timed or not, include those on the perfect crystal."]}}